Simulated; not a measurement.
{"formula": "K3Sc(PO4)2", "space_group": "P-3", "property": "phonon spectrum", "method": {"name": "harmonic phonons by finite displacements in r²SCAN", "program": "Our DFT code for the forces and phonopy 4.13 for the interpolation, with our own scripts for the force constants and sums", "known_error": "In our tests of r²SCAN, 11 of 136 crystals with a measured structure had an imaginary mode, and in 7 crystals whose lowest mode was at 20i to 73i cm⁻¹, VASP's lay within 9 cm⁻¹ of it."}, "notes": ["The force constants are from frozen waves at 4 distinct wavevectors, on a superlattice that is at least 15 Å across.", "The LO–TO splitting is from Born charges and ε∞ found by perturbation theory in our DFT code with r²SCAN.", "The optical frequencies at Γ are without the shift of the longitudinal modes.", "The zone's boundary is listed only where a wave doubles the cell.", "The dispersion's lines are in the reciprocal axes of the conventional cell, and run from Γ up to the wave that doubles the primitive cell. A point with * is interpolated, which is least sure for the lowest branches, and can make a real mode imaginary. At ζ = 0 the longitudinal modes have their shift for that direction. Only the lowest and the highest modes are listed, and … stands for the rest.", "A negative frequency is an imaginary one.", "The remaining notes are on the crystal's structure and ground state.", "The gap in r²SCAN is typically 20 to 30% too narrow, by our tests."], "caution": "Some of these results are doubtful; see the notes after them.", "structure": {"cell": {"a": 9.456, "c": 7.57}, "sites": [["K", "1a", 0, 0, 0], ["K", "2d", "1/3", "2/3", 0.0074], ["K", "6g", 0.0018, 0.3345, 0.2561], ["Sc", "1b", 0, 0, 0.5], ["Sc", "2d", "1/3", "2/3", 0.5321], ["P", "6g", 0.0119, 0.672, 0.273], ["O", "6g", 0.0069, 0.1832, 0.6603], ["O", "6g", 0.0657, 0.6996, 0.082], ["O", "6g", 0.1444, 0.6624, 0.3861], ["O", "6g", 0.1535, 0.4878, 0.7017]], "relaxed_in": "r²SCAN", "starting_structure": "a measured one from the Crystallography Open Database"}, "values": {"has_imaginary_modes": null, "highest_frequency_cm-1": 1182, "optical_frequencies_at_gamma_cm-1": [24, 24, 28, 42, 42, 86, 89, 89, 90, 90, 93, 109, 109, 110, 119, 120, 120, 133, 134, 134, 134, 136, 136, 142, 145, 149, 149, 153, 158, 159, 159, 160, 168, 168, 169, 169, 179, 179, 180, 180, 191, 194, 197, 197, 197, 199, 199, 207, 209, 209, 213, 213, 218, 233, 233, 240, 242, 242, 242, 247, 270, 272, 285, 285, 306, 306, 308, 308, 352, 390, 390, 390, 395, 403, 403, 410, 410, 424, 426, 426, 426, 534, 537, 537, 538, 538, 552, 576, 576, 578, 579, 582, 582, 597, 598, 602, 602, 605, 605, 953, 953, 956, 956, 964, 964, 972, 974, 974, 974, 977, 977, 984, 984, 986, 999, 1092, 1114, 1114, 1116, 1116, 1129, 1134, 1157], "highest_longitudinal_frequency_at_gamma_cm-1": 1182, "frequencies_at_zone_boundary_cm-1": {"A": [-7, -7, 49, 49, 57, 57, 68, 77, 77, 87, 92, 92, 95, 104, 114, 114, 116, 116, 125, 128, 129, 129, 132, 140, 140, 140, 145, 146, 149, 154, 154, 158, 158, 158, 158, 162, 163, 168, 168, 179, 184, 184, 186, 186, 190, 190, 191, 194, 198, 198, 202, 206, 206, 210, 210, 218, 234, 234, 234, 238, 243, 243, 253, 271, 274, 286, 286, 309, 309, 312, 312, 392, 392, 395, 398, 403, 404, 404, 410, 410, 417, 420, 424, 424, 535, 535, 535, 535, 548, 553, 572, 572, 578, 580, 585, 585, 600, 601, 601, 601, 601, 601, 954, 954, 955, 955, 965, 965, 973, 973, 977, 977, 977, 981, 981, 981, 993, 999, 1116, 1117, 1117, 1119, 1119, 1123, 1158, 1182], "M": [22, 35, 45, 46, 57, 60, 63, 76, 88, 89, 90, 92, 97, 101, 112, 115, 117, 118, 121, 123, 123, 125, 127, 130, 131, 137, 138, 138, 144, 147, 151, 152, 152, 155, 161, 165, 168, 169, 172, 173, 177, 179, 180, 185, 187, 188, 190, 193, 195, 196, 202, 210, 210, 216, 220, 220, 228, 233, 233, 242, 243, 253, 257, 271, 281, 282, 287, 310, 317, 333, 350, 358, 385, 389, 393, 406, 408, 411, 414, 415, 422, 422, 426, 429, 533, 533, 536, 546, 548, 549, 570, 576, 577, 582, 584, 587, 593, 598, 601, 601, 603, 607, 954, 954, 958, 958, 964, 970, 970, 972, 975, 976, 978, 978, 988, 988, 990, 1086, 1088, 1107, 1112, 1118, 1131, 1136, 1145, 1146], "L": [32, 36, 41, 59, 70, 71, 80, 83, 84, 90, 93, 93, 97, 100, 104, 105, 111, 113, 115, 121, 124, 124, 131, 138, 141, 142, 144, 146, 148, 149, 152, 153, 157, 158, 161, 161, 167, 169, 172, 175, 176, 180, 182, 186, 186, 188, 191, 194, 197, 199, 204, 204, 209, 217, 222, 223, 227, 234, 238, 243, 243, 250, 257, 271, 279, 279, 285, 317, 322, 324, 326, 330, 387, 390, 394, 406, 407, 411, 412, 414, 419, 425, 427, 431, 533, 536, 537, 543, 544, 545, 570, 577, 579, 581, 583, 586, 592, 595, 596, 604, 606, 610, 954, 954, 957, 959, 964, 970, 970, 972, 974, 975, 979, 980, 982, 987, 989, 1055, 1062, 1093, 1118, 1134, 1135, 1145, 1158, 1159]}, "dispersion_cm-1": {"(ζ, 0, 0)": {"ζ = 0": [0, 0, 0, 24, 24, 28, 42, 47, 86, 89, 89, 90, 93, 93, 109, 110, 110, 119, 120, 120, "…", 1116, 1129, 1131, 1134, 1157], "ζ = 1/4*": [16, 29, 34, 41, 47, 49, 56, 72, 73, 82, 90, 91, 97, 99, 108, "…", 1118, 1130, 1135, 1137, 1154], "ζ = 1/2": [22, 35, 45, 46, 57, 60, 63, 75, 88, 89, 90, 92, 97, 101, 112, "…", 1118, 1131, 1136, 1145, 1146]}, "(ζ, ζ, 0)": {"ζ = 0": [0, 0, 0, 24, 24, 28, 42, 47, 86, 89, 89, 90, 93, 93, 109, 110, 110, 119, 120, 120, "…", 1116, 1129, 1131, 1134, 1157], "ζ = 1/3*": [31, 35, 35, 52, 52, 58, 76, 76, 78, 90, 90, 96, 101, 103, 103, 114, 114, 117, 117, 119, 126, 128, 128, "…", 1106, 1111, 1125, 1125, 1143, 1143, 1144], "ζ = 1/2": [22, 35, 45, 46, 57, 60, 63, 75, 88, 89, 90, 92, 97, 101, 112, "…", 1118, 1131, 1136, 1145, 1146]}, "(0, 0, ζ)": {"ζ = 0": [0, 0, 0, 24, 24, 28, 42, 42, 86, 89, 89, 90, 90, 95, 109, 109, 110, 120, 120, 121, 134, 134, 134, 136, 136, 142, "…", 1116, 1116, 1123, 1129, 1157, 1182], "ζ = 1/4*": [14, 14, 32, 32, 50, 51, 51, 54, 82, 82, 92, 92, 92, 101, 113, 113, 115, 118, 118, 122, 131, 131, 138, 138, "…", 1118, 1118, 1119, 1126, 1158, 1182], "ζ = 1/2": [-7, -7, 49, 49, 57, 57, 68, 77, 77, 87, 91, 91, 95, 104, 114, 114, 116, 116, 125, 128, 129, 129, 132, "…", 1117, 1117, 1119, 1119, 1123, 1158, 1182]}}, "density_of_states": {"bin_width_cm-1": 100, "percent_of_modes": [10, 29, 14, 6, 7, 12, 3, 0, 0, 12, 2, 5], "percent_imaginary": "<0.1"}, "mean_frequency_cm-1": null, "zero_point_energy_meV_per_atom": null, "vibrational_entropy_J_per_K_mol_atoms": null, "isochoric_heat_capacity_J_per_K_mol_atoms": null}, "ground_state": {"method": "r²SCAN", "program": "our DFT code", "energy_above_hull_meV_per_atom": 0, "magnetic_order": "none"}, "notes_on_the_results": {"notes": ["It isn't settled whether any mode is imaginary. The lowest calculated mode is 7i cm⁻¹ at A. That mode's stiffness is within the calculation's noise of zero. It has 56% of its kinetic energy on O and 42% on K. K moves furthest.", "The sums over the modes don't count as values, since they need every mode to be real, which is in doubt. With every imaginary mode taken as a real one of the same size, the sums over the zone give a mean frequency of 414 cm⁻¹, a zero-point energy of 76.9 meV per atom, and at 298 K an entropy of 21.5 and a heat capacity of 17.9 J/(K·mol of atoms). The lowest gap in the spectrum runs from 257 to 270 cm⁻¹."]}, "run_times": {"this_property": ["Our DFT code, r²SCAN single point (42 atoms, 24 k-points): 39 s on 4 vCPUs (AMD EPYC).", "Our DFT code, r²SCAN single point, 194 runs: from 12 s (42 atoms, 24 k-points) to 55 s (84 atoms, 12 k-points) on 16 vCPUs, summing to 95 min.", "Our DFT code, r²SCAN DFPT permittivity and Born charges with their ground state (42 atoms, 18 k-points, further k-points of its own for the field's response): 31 s on 16 vCPUs (AMD EPYC).", "phonopy, phonon spectrum and thermal properties from given force constants (42 atoms): 18 s on 4 vCPUs (AMD EPYC).", "phonopy, phonon density of states from given force constants (42 atoms): 7 s on 4 vCPUs (AMD EPYC).", "phonopy, phonon dispersion from given force constants (42 atoms): 2 s on 4 vCPUs (AMD EPYC).", "Together these used 26 vCPU-hours."]}}